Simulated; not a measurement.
{"property": "capture of carriers at a defect's level", "host": "monoclinic HfO₂", "formula": "HfO2", "space_group": "P2_1/c", "defect": "F on a site of O next to S on a site of O", "symbol": "F_O–S_O", "level": "(0/-1)", "lies_on": "site 2 of O's 2 kinds (3 Hf at a mean 2.08 Å in the crystal) and site 2 of O's 2 kinds (3 Hf at a mean 2.08 Å in the crystal)", "method": "Every value is calculated by DFT, and not measured, in our plane-wave PAW DFT code. Each is under its method's name: the screened hybrid HSE06; DD-r²SCAN, which is r²SCAN with a share of 1/ε∞ = 0.22 of unscreened exact exchange; the middle-range hybrid HISS; or plain r²SCAN, whose gap is too narrow. The cell has 144 sites, on r²SCAN's lattice, with one mean-value k-point and smooth cutoffs centred on 510 eV (HSE06 and HISS) and 570 eV (DD-r²SCAN and r²SCAN). Each charge's start came from a search of many sites, shapes and spins in r²SCAN and HSE06, on an earlier build. HSE06 relaxed those starts. To find two states that a downhill path joins, one charge's structure is then given the other charge and relaxed. Each method relaxed both states at those spins, and followed each along the line through the minima, with closed shells kept unpolarised. Lower electronic states were searched for at both minima's structures, and not at the other points. The points take a looser SCF tolerance than the default, which moved a test's energy by under 0.2 meV. Where the carrier leaves its orbital on the defect, the difference of the two curves is extended as a straight line. Levels have Kumagai and Oba's correction (Phys. Rev. B 89, 195205), and count from that method's own band edges. The ions beyond the cell are added, as a second vibration that a point charge displaces, to the relaxation energies, Huang–Rhys factors, light, barriers and cross-sections. Cross-sections follow Alkauskas, Yan and Van de Walle (Phys. Rev. B 90, 075202), on each method's anharmonic curves. All take HSE06's electron–phonon coupling with the bands within 26 meV of the edge, uncorrected for the cell's charge, and a point charge's Sommerfeld factor at HSE06's harmonic mean mass. That analysis is by our own code. There is no spin–orbit coupling, dispersion term, vibrational entropy or narrowing of the gap by vibrations.", "lab_check": {"result": "This kind missed most of the marks that were set before it was compared with measurements. Only its levels passed. The figures are HSE06's, mostly for Si, Ge and GaN, and no gate oxide or silicon nitride was checked.", "levels": "Passed in HSE06 and DD-r²SCAN, and missed in the other two. 55 of 57 were found, and missed by 0.13 eV on average (10% of the gap), and by up to 0.67. DD-r²SCAN's missed by 0.13, HISS's by 0.18 and r²SCAN's by 0.28. Differences within a host missed by 0.14 eV, which is 90% of their mean size, though those over 0.2 eV had the right sign in 93% of pairs. The only three in oxides (Ga₂O₃ and ZnO) were all about 0.4 eV too shallow (34 to 71% of their depth). HSE06's gaps of GaN and AlN are 8% too narrow, and the other hybrids' 5 to 16% too wide. Oxides' gaps may be further off.", "relaxation_energies": "Missed. 20 were too large by 0.17 eV on average (53% of the measured mean), as an offset and not a factor, and the other hybrids' were larger still. In GaN about 0.07 eV of that comes from how the measured ones are defined. Changes within a host were good to 28%, and those over 0.1 eV had the right sign in 96% of pairs. Ten phonon energies were 37% too low, largely as they leave out the ions beyond the cell.", "light": "Missed. All 16 energies were too low, by 0.45 eV on average (17%; DD-r²SCAN's missed by 12% and HISS's by 11%) and by up to 1.3 in ZnO, though changes over 0.2 eV within a host all had the right sign. Ten widths in GaN were within 11% on average, but their order was unreliable.", "cross_sections": "Missed badly. 30 of 44 got a value. The 16 that release under three times their relaxation energy were off by a median factor of 10, and by up to 10⁵. The other 14 were off by a median factor of about 6,000, and by up to 10¹⁰ or more, nearly all too low, as were all 7 at attractive centres.", "barriers": "Missed. The cross-sections' own had a value for only 11, which missed by 0.02 eV on average, or as much as their size. Of the 16 classical barriers on the curves, 8 were under 0.1 eV, and the rest were 0.12 to 2.3 eV. So a high barrier or a small cross-section here doesn't show that the real capture is slow."}, "known_error": "A random sample, of 69 levels of 25 defects, was repeated in HSE06 in a cell about twice as large, at one k-point. In gaps over 2 eV the levels moved by 0.3% of the gap on average, the relaxation energies by 1.5% of their mean and the barriers by 5% of theirs. In narrower gaps those were 1.3%, 7% and 27%, the last mostly in a few cases. Cross-sections typically moved under twofold, but at worst by over 10⁵ (in Ge). By the later, fuller set of those repeats, about one in nine distances between the minima, and one in seven Huang–Rhys factors, moved by 10% or more. Searching 26 crossings in all coordinates changed their barriers by about 20% of their mean, and lowered 5 by over 0.1 eV. In a small cell, VASP's HSE06 repeated 172 sums of the two relaxation energies to 0.3% of their mean in the wider gaps, and to 0.5% in the narrower. In one more it ended in another electronic state, and was 55% higher. A barrier that rests on an extended curve is rough. Searching 61 defects again, with three times the random moves, found a lower state at 7 of their 183 stable charges (4%).", "definitions": "Q is the mass-weighted distance along the straight line from the higher charge's minimum (x = 0) to the lower's (x = 1). A charge's relaxation energy is its energy at the other's structure above its own minimum. Its phonon energy is from the cell's curvature along Q about that minimum, and its Huang–Rhys factor counts the phonons in its relaxation. A barrier on the curves is the least classical energy at which the two states meet, with the carrier at its band's edge. Tunnelling or a crossing off the line can make a real activation energy far lower, and a repulsive centre's field adds to it. Marcus's is (released − λ)²/4λ, for the mean relaxation energy λ, where the two are within twofold. A capture is inverted if it releases more than the final charge's relaxation energy. Light's energies are vertical ones, between the level and that band's edge. They're given where they lie in the gap and both charges keep the carrier on the defect, and don't show that it glows. A width is at half height, for a Gaussian. It takes one vibration along the line for all those in the cell, and so is narrower than they would give wherever soft and stiff ones both take part. A cross-section is for direct capture by many phonons alone, into one final structure, and is the coefficient over √(3kT/m), with the density-of-states mass. It leaves out capture through excited or hydrogen-like states, other vibrations, Auger capture and light, so a real one can be far larger. The carrier is taken to be in its band, though many oxides trap holes by themselves. A host's atom between the sites, with an empty site beside it, has sometimes just swung aside by about 1 Å, with its bonds whole. A small v is a vacancy.", "notes_with_values_in_HSE06_unless_they_name_another_method": ["In this host HSE06 traps a hole with no defect, about 0.11 eV from its band's edge. So a defect binds one only by as much as its level is deeper than that.", "Some of these results are doubtful; see the notes after them."], "band_gap_eV": {"HSE06": 5.72, "DD-r²SCAN": 6.58, "HISS": 6.58, "r²SCAN": 4.59}, "level_above_valence_band_eV": {"HSE06": 5.22, "DD-r²SCAN": 5.79, "HISS": 6.01, "r²SCAN": 4.39}, "distance_between_the_minima_u½Å": {"HSE06": 2.72, "DD-r²SCAN": 2.86, "HISS": 2.91, "r²SCAN": 2.43}, "longest_move_of_an_atom_Å": {"HSE06": 0.14, "DD-r²SCAN": 0.16, "HISS": 0.16, "r²SCAN": 0.13}, "part_of_each_relaxation_energy_from_ions_beyond_the_cell_eV": 0.28, "states": [{"charge": 0, "net_spin_μB": 1, "structure_in_HSE06": "One S lies between the sites, with 4 Hf at 2.37 to 2.75 Å, 7 O at 2.60 to 3.03 Å and 1 F at 2.67 Å. One F lies 0.59 Å from a 3-fold site of O, with 3 Hf at 2.13 to 2.33 Å, 5 O at 2.49 to 2.70 Å and 1 S at 2.67 Å. A 3-fold site of O is empty, 1.05 Å from the S and 3.29 Å from the F. Those two atoms are 2.67 Å apart. Only an atom's twelve nearest neighbours are counted, and others may be as near as the last.", "relaxation_energy_eV": {"HSE06": 0.76, "DD-r²SCAN": 0.79, "HISS": 0.83, "r²SCAN": 0.66}, "phonon_energy_meV": {"HSE06": 23, "DD-r²SCAN": 22, "HISS": 23, "r²SCAN": 22}, "Huang_Rhys_factor": {"HSE06": 25.0, "DD-r²SCAN": 26.0, "HISS": 28.0, "r²SCAN": 20.0}}, {"charge": -1, "net_spin_μB": 0, "structure_in_HSE06": "One S lies between the sites, with 4 Hf at 2.37 to 2.66 Å, 5 O at 2.55 to 3.00 Å and 1 F at 2.65 Å. One F lies 0.64 Å from a 3-fold site of O, with 3 Hf at 2.12 to 2.37 Å, 5 O at 2.47 to 2.69 Å and 1 S at 2.65 Å. A 3-fold site of O is empty, 1.19 Å from the S and 3.34 Å from the F. Those two atoms are 2.65 Å apart.", "relaxation_energy_eV": {"HSE06": 0.66, "DD-r²SCAN": 0.69, "HISS": 0.72, "r²SCAN": 0.54}, "phonon_energy_meV": {"HSE06": 22, "DD-r²SCAN": 22, "HISS": 22, "r²SCAN": 21}, "Huang_Rhys_factor": {"HSE06": 20.0, "DD-r²SCAN": 22.0, "HISS": 23.0, "r²SCAN": 16.0}}], "electron_capture": {"reaction": "F_O–S_O(0) + e⁻ → F_O–S_O(-1)", "centre": "neutral", "energy_released_eV": {"HSE06": 0.49, "DD-r²SCAN": 0.79, "HISS": 0.57, "r²SCAN": 0.2}, "barrier_on_the_curves_eV": {"HSE06": 0.01, "DD-r²SCAN": 0.0, "HISS": 0.01, "r²SCAN": 0.06}, "Marcus's_barrier_eV": {"HSE06": 0.02, "DD-r²SCAN": 0.0, "HISS": 0.01, "r²SCAN": 0.07}, "emitted_light_eV": {"DD-r²SCAN": 0.1}, "absorbed_light_that_frees_the_carrier_eV": {"HSE06": 1.25, "DD-r²SCAN": 1.58, "HISS": 1.39, "r²SCAN": 0.85}, "direct_multiphonon_cross_section_at_300_K_cm²": {"HSE06": 1.3e-15, "DD-r²SCAN": 2e-15, "HISS": 1.5e-15, "r²SCAN": 1.6e-16}, "its_range_among_the_hybrids_in_decades": 0.2, "in_HSE06": {"coupling_eV_per_u½Å": 0.0087, "coupling_taken_at": "F_O–S_O(-1)", "Sommerfeld_factor_at_300_K": 1.0, "coefficient_at_300_K_cm³_per_s": 1.2e-08, "cross_section_cm²": {"150 K": 2e-15, "450 K": 9.5e-16}, "its_activation_energy_near_300_K_eV": -0.02}}, "hole_capture": {"reaction": "F_O–S_O(-1) + h⁺ → F_O–S_O(0)", "centre": "attractive", "energy_released_eV": {"HSE06": 5.22, "DD-r²SCAN": 5.79, "HISS": 6.01, "r²SCAN": 4.39}, "barrier_on_the_curves_eV": {"HSE06": "over 2.5", "DD-r²SCAN": "over 2.5", "HISS": "over 2.5", "r²SCAN": "over 2.5"}, "Marcus's_barrier_eV": {"HSE06": "over 2.5", "DD-r²SCAN": "over 2.5", "HISS": "over 2.5", "r²SCAN": "over 2.5"}, "emitted_light_eV": {"HSE06": 4.47, "DD-r²SCAN": 5.0, "HISS": 5.18, "r²SCAN": 3.73}, "its_width_at_0_K_eV": {"HSE06": 0.45, "DD-r²SCAN": 0.45, "HISS": 0.46, "r²SCAN": 0.43}, "absorbed_light_that_frees_the_carrier_eV": {"DD-r²SCAN": 6.48}, "doubts_on_the_cross_section": "In HSE06 the capture releases over three times its relaxation energy, where one vibration gives far too little, and other routes usually take over. An attractive centre often captures much faster through its hydrogen-like states.", "direct_multiphonon_cross_section_at_300_K_cm²": {"HSE06": "under 1e-24", "DD-r²SCAN": "under 1e-24", "HISS": "under 1e-24", "r²SCAN": "under 1e-24"}, "in_HSE06": {"coupling_eV_per_u½Å": 0.0087, "coupling_taken_at": "F_O–S_O(0)", "Sommerfeld_factor_at_300_K": 15.0}}, "agreement_between_methods": {"the_level_lies": {"in the gap's upper half": "HSE06, DD-r²SCAN, HISS and r²SCAN"}, "the_lower_barrier_on_the_curves_is": {"the electron's": "HSE06, DD-r²SCAN, HISS and r²SCAN"}, "the_electron's_capture_is": {"not inverted": "HSE06, HISS and r²SCAN", "inverted": "DD-r²SCAN"}, "the_hole's_capture_is": {"inverted": "HSE06, DD-r²SCAN, HISS and r²SCAN"}, "range_of_λ_among_the_hybrids_as_percent_of_its_mean": 9}, "atoms_in_HSE06": {"orbital_that_takes_the_carrier": "By Löwdin's projections at x = 0.5 and one k-point, which can make like atoms differ, it has 25% on Hf4 (mostly d), 15% on Hf2 (mostly d), 12% on Hf7 (mostly d), 8% on Hf3 (mostly d) and 7% on Hf8 (mostly d), and 5% on the half of the atoms that is furthest from the defect.", "bonds_and_near_distances_that_change_most_Å_from_0_to_-1": ["Hf1–S1 3.572 → 3.438", "Hf6–S1 2.751 → 2.657", "Hf2–O9 2.226 → 2.296", "Hf2–O10 2.130 → 2.197", "O6–Hf3 2.335 → 2.394", "O8–Hf9 2.237 → 2.181"], "columns": "atom | place at x = 0, in Å from the defect's middle | move to x = 1, in Å | moments at x = 0 and 1, in μB | Bader charges likewise", "nearest_atoms": ["S1 | 0.28 0.45 -0.58 | 0.07 -0.11 -0.04 | 0.06 0.00 | -1.23 -1.30", "F1 | -0.01 -1.75 0.90 | -0.01 -0.04 0.02 | 0.00 0.00 | -0.82 -0.82", "Hf1 | 1.49 -2.88 -0.11 | 0.00 0.01 -0.01 | 0.01 0.00 | 2.79 2.79", "Hf2 | -1.02 1.94 -2.24 | 0.00 -0.02 0.10 | 0.07 0.00 | 2.69 2.54", "Hf3 | 1.59 2.47 -0.04 | -0.09 -0.03 0.01 | 0.04 0.00 | 2.66 2.60", "Hf4 | -1.73 -0.23 0.47 | 0.03 0.05 -0.02 | 0.29 0.00 | 2.42 2.26", "Hf5 | 1.02 -0.62 2.63 | 0.00 0.00 -0.01 | 0.01 0.00 | 2.78 2.77", "O1 | -0.18 -2.10 3.36 | 0.00 0.01 0.01 | 0.00 0.00 | -1.35 -1.35", "O2 | 0.68 3.07 -1.85 | -0.01 -0.01 0.01 | 0.00 0.00 | -1.36 -1.37", "O3 | 2.45 -1.74 1.55 | 0.01 0.00 0.00 | 0.00 0.00 | -1.41 -1.42", "O4 | -0.23 -3.97 -0.39 | 0.00 -0.01 -0.01 | 0.00 0.00 | -1.35 -1.35", "O5 | -2.62 0.82 -1.25 | -0.07 -0.03 -0.01 | 0.04 0.00 | -1.44 -1.45", "O6 | 2.74 0.88 -1.29 | 0.02 -0.02 -0.01 | 0.00 0.00 | -1.39 -1.39", "O7 | -0.74 0.36 2.27 | 0.01 -0.02 0.00 | 0.02 0.00 | -1.39 -1.39", "Hf6 | 1.82 -0.57 -2.62 | 0.00 -0.01 -0.01 | 0.03 0.00 | 2.75 2.72", "O8 | -2.07 3.51 -1.04 | -0.03 0.07 -0.02 | 0.02 0.00 | -1.42 -1.42", "Hf7 | -3.61 2.38 -0.04 | 0.05 -0.01 0.00 | 0.12 0.00 | 2.71 2.64", "Hf8 | -1.87 1.93 2.98 | 0.01 0.00 -0.04 | 0.07 0.00 | 2.75 2.71", "O9 | -2.15 0.90 -3.85 | -0.01 -0.01 0.01 | 0.00 0.00 | -1.41 -1.41", "O10 | -1.66 3.41 -3.64 | -0.01 -0.01 0.01 | 0.00 0.00 | -1.41 -1.41", "Hf9 | -3.23 4.53 -2.66 | 0.00 0.00 0.00 | 0.00 0.00 | 2.77 2.76"]}, "curves_in_HSE06": {"columns": "x | Q in u½Å | the cell's energy in eV above its own minimum, of F_O–S_O(0) | of F_O–S_O(-1). Brackets mark a point that the curve leaves out, as one charge's electrons are changing their state there or before it, and a dash one that wasn't obtained.", "points": ["-2.81 | -7.62 | 2.937 | –", "-1.87 | -5.08 | 1.300 | –", "-1.18 | -3.21 | 0.583 | (1.313)", "-0.55 | -1.50 | 0.133 | (0.795)", "0.00 | 0.00 | 0.000 | 0.372", "0.25 | 0.68 | 0.028 | 0.218", "0.50 | 1.36 | 0.115 | 0.101", "0.75 | 2.04 | 0.263 | 0.026", "1.00 | 2.72 | 0.475 | 0.000", "1.58 | 4.30 | 1.230 | 0.156", "2.13 | 5.79 | 2.294 | 0.618", "2.68 | 7.27 | 3.708 | 1.413", "3.24 | 8.80 | 5.548 | 2.612"]}, "host_crystal": {"primitive_cell_Å": ["5.1136 0.0000 -0.0068", "0.0000 5.1816 0.0000", "-0.8647 0.0000 5.2237"], "supercell_matrix": [[-1, 2, -1], [1, 2, 1], [2, -1, -1]], "nearest_image_Å": 12.4, "means_over_directions_in_r²SCAN": {"optical_permittivity": 4.55, "static_permittivity": 17.6, "mean_longitudinal_optical_phonon_meV": 83}, "masses_of_one_band_and_valley_in_HSE06": {"electron": {"density_of_states": 1.6, "harmonic_mean": 1.3}, "hole": {"density_of_states": 3.1, "harmonic_mean": 2.7}}}, "notes_on_the_results": {"notes_with_values_in_HSE06_unless_they_name_another_method": ["This F_O–S_O(0) lies 0.07 eV above the lowest that was found at that charge, and so is metastable. The level between the two charges' lowest states is at 5.29 eV from the valence band's edge.", "In F_O–S_O(0), S has left its site.", "F_O–S_O(0) is never the lowest charge (a negative U), by at least 0.05 eV: +1 and -1 are equal at 5.35 eV from the valence band's edge.", "In F_O–S_O(-1), S has left its site."]}, "run_times": ["HSE06 relaxation and search for lower electronic states in our DFT code, 4 runs (144 atoms): 40 to 43 s each on one H100.", "HSE06 in our DFT code: both charges' relaxations, the points of both curves, and the searches for lower electronic states (144 atoms): 261 s on one H100.", "HSE06 relaxation of the perfect supercell, and band edges in the primitive cell, in our DFT code (144 atoms): 19 s on one H200.", "HSE06 electron–phonon couplings with the band edges in our DFT code (144 atoms): 162 s on one H100.", "DD-r²SCAN in our DFT code: both charges' relaxations, the points of both curves, and the searches for lower electronic states (144 atoms): 424 s on one H100.", "DD-r²SCAN relaxation of the perfect supercell, and band edges in the primitive cell, in our DFT code (144 atoms): 26 s on one H200.", "HISS in our DFT code: both charges' relaxations, the points of both curves, and the searches for lower electronic states (144 atoms): 323 s on one H100.", "HISS relaxation of the perfect supercell, and band edges in the primitive cell, in our DFT code (144 atoms): 49 s on one H200.", "r²SCAN in our DFT code: both charges' relaxations, the points of both curves, and the searches for lower electronic states (144 atoms): 1,778 s on 32 vCPUs (Intel Xeon 6975P-C).", "r²SCAN relaxation of the perfect supercell, and band edges in the primitive cell, in our DFT code (144 atoms): 21 s on 32 vCPUs (AMD EPYC)."]}